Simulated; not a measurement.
{"material": "amorphous La₀.₉Y₀.₁O₁.₅ on 4H-SiC", "family": "amorphous insulators on GaN and silicon carbide", "design": {"channel": "4H-SiC", "host": "La", "guest": "Y", "share": 0.1, "nitrogen": 0}, "what": "one periodic stack of partly crystallised La₀.₉Y₀.₁O₁.₅ and 4H-SiC(0001), with two interfaces", "formula": "La31Y3C120H24O63Si120", "method": "Quenched from the melt with the learned potential PET-MAD, and partly relaxed in r²SCAN with the channel's inner planes held. The barriers use this stack's line-up, HSE06 edges for the channel, and dielectric-dependent PBE0 edges for the vibrating glass. The channel is two mirrored halves, whose backs are capped with hydrogen and face each other across a gap.", "check_against_measurements": {"summary": "Barriers for holes were compared with 18 photoemission values from three groups, mostly of simple oxides on GaN. A change of insulator within one group's values was 0.63 eV off, against 1.03 eV for predicting no change, but among the metal oxides alone it was hardly better than predicting no change. Barriers for electrons failed the same check (1.6 eV off, no better than no change), and oxynitrides, the interface's own dipole and the other properties are unchecked.", "properties": {"barrier for holes": {"bar": "missed, with an error in a change of 0.63 eV, where 0.5 was allowed and predicting no change gives 1.03", "least_change_taken_as_resolved": "0.65 eV"}}, "failed": {"barrier for electrons": "an error in a change of 1.63 eV, against a bar of 0.50 and 1.60 for predicting no change"}}, "known_limit": "Against 12 measured cases on GaN and SiC, ten of this method's conduction edges were within about 0.8 eV, as often high as low. MgO's was about 3 eV too low, and that of an oxide of Al and Ti 1.5 eV too high. So a change in the barrier for electrons between insulators was no better than predicting none.", "caveats": ["By our own rule, a cell is partly crystallised if its cations' strongest Bragg peak is over half a perfect crystal's. Glassy ones have 0.15 to 0.4 of it, and some lie between.", "The hybrid's gaps of these glasses can miss those of real films by about 2 eV either way. Silica's is 9.9 eV against a measured 8.9 (Afanas'ev and Stesmans, 2000), and MgO's barriers on GaN are 2.3 eV for holes and 0.1 for electrons, against a measured 1.2 and 2.8 (Supardan and colleagues, 2019)."], "caution": "Some of these results are doubtful; see the notes after them.", "quench_ps": 13.8, "partly_crystallised": true, "strongest_bragg_peak_of_the_cations": 0.592, "barriers_ev": {"electrons": -0.376, "holes": 2.365}, "r2scan_gap_at_one_k_point_ev": 0.668, "largest_force_left_ev_angstrom": 0.18, "structure_from_learned_potential": {"lattice_angstrom": [[9.228, 5.328, 0.0], [-9.228, 5.328, 0.0], [0.0, 0.0, 46.381]], "sites_fractional": [["Si", 0.9989, 0.495, 0.5897], ["Si", 0.163, 0.8276, 0.5909], ["Si", 0.0039, 0.0013, 0.5919], ["Si", 0.1722, 0.34, 0.5904], ["Si", 0.3293, 0.6668, 0.5904], ["Si", 0.3372, 0.1732, 0.5921], ["Si", 0.4993, 0.5067, 0.5916], ["Si", 0.6683, 0.8347, 0.5926], ["Si", 0.5009, 0.9992, 0.5917], ["Si", 0.6687, 0.3304, 0.5908], ["Si", 0.8314, 0.6622, 0.5929], ["Si", 0.8413, 0.1688, 0.5903], ["C", 0.1639, 0.6648, 0.5763], ["C", 0.3329, 0.0007, 0.5788], ["C", 0.169, 0.1685, 0.578], ["C", 0.3355, 0.5042, 0.5765], ["C", 0.501, 0.8334, 0.578], ["C", 0.5031, 0.3378, 0.5782], ["C", 0.6692, 0.669, 0.5784], ["C", 0.8359, 0.9991, 0.578], ["C", 0.6693, 0.1645, 0.5776], ["C", 0.8326, 0.4989, 0.5775], ["C", 0.9977, 0.8314, 0.5785], ["C", 0.0032, 0.3329, 0.576], ["Si", 0.1662, 0.6663, 0.5362], ["Si", 0.3332, 0.0002, 0.5373], ["Si", 0.167, 0.1667, 0.537], ["Si", 0.3338, 0.5008, 0.5364], ["Si", 0.5004, 0.8334, 0.537], ["Si", 0.5004, 0.3343, 0.5371], ["Si", 0.6673, 0.6672, 0.5372], ["Si", 0.8337, 0.9995, 0.537], ["Si", 0.667, 0.1661, 0.5367], ["Si", 0.8328, 0.5001, 0.5368], ["Si", 0.9991, 0.8328, 0.5372], ["Si", 0.0006, 0.3332, 0.536], ["C", 0.1667, 0.5, 0.5231], ["C", 0.3333, 0.8333, 0.5231], ["C", 0.1667, 1.0, 0.5231], ["C", 0.3333, 0.3333, 0.5231], ["C", 0.5, 0.6667, 0.5231], ["C", 0.5, 0.1667, 0.5231], ["C", 0.6667, 0.5, 0.5231], ["C", 0.8333, 0.8333, 0.5231], ["C", 0.6667, 1.0, 0.5231], ["C", 0.8333, 0.3333, 0.5231], ["C", 0.0, 0.6667, 0.5231], ["C", 0.0, 0.1667, 0.5231], ["Si", 0.1667, 0.5, 0.4823], ["Si", 0.3333, 0.8333, 0.4823], ["Si", 0.1667, 1.0, 0.4823], ["Si", 0.3333, 0.3333, 0.4823], ["Si", 0.5, 0.6667, 0.4823], ["Si", 0.5, 0.1667, 0.4823], ["Si", 0.6667, 0.5, 0.4823], ["Si", 0.8333, 0.8333, 0.4823], ["Si", 0.6667, 1.0, 0.4823], ["Si", 0.8333, 0.3333, 0.4823], ["Si", 0.0, 0.6667, 0.4823], ["Si", 0.0, 0.1667, 0.4823], ["C", 0.1667, 0.6667, 0.4687], ["C", 0.3333, 0.0, 0.4687], ["C", 0.1667, 0.1667, 0.4687], ["C", 0.3333, 0.5, 0.4687], ["C", 0.5, 0.8333, 0.4687], ["C", 0.5, 0.3333, 0.4687], ["C", 0.6667, 0.6667, 0.4687], ["C", 0.8333, 0.0, 0.4687], ["C", 0.6667, 0.1667, 0.4687], ["C", 0.8333, 0.5, 0.4687], ["C", 0.0, 0.8333, 0.4687], ["C", 0.0, 0.3333, 0.4687], ["Si", 0.1667, 0.6667, 0.428], ["Si", 0.3333, 0.0, 0.428], ["Si", 0.1667, 0.1667, 0.428], ["Si", 0.3333, 0.5, 0.428], ["Si", 0.5, 0.8333, 0.428], ["Si", 0.5, 0.3333, 0.428], ["Si", 0.6667, 0.6667, 0.428], ["Si", 0.8333, 0.0, 0.428], ["Si", 0.6667, 0.1667, 0.428], ["Si", 0.8333, 0.5, 0.428], ["Si", 0.0, 0.8333, 0.428], ["Si", 0.0, 0.3333, 0.428], ["C", 1.0, 0.5, 0.4145], ["C", 0.1667, 0.8333, 0.4145], ["C", 0.0, 0.0, 0.4145], ["C", 0.1667, 0.3333, 0.4145], ["C", 0.3333, 0.6667, 0.4145], ["C", 0.3333, 0.1667, 0.4145], ["C", 0.5, 0.5, 0.4145], ["C", 0.6667, 0.8333, 0.4145], ["C", 0.5, 1.0, 0.4145], ["C", 0.6667, 0.3333, 0.4145], ["C", 0.8333, 0.6667, 0.4145], ["C", 0.8333, 0.1667, 0.4145], ["Si", 1.0, 0.5, 0.3737], ["Si", 0.1667, 0.8333, 0.3737], ["Si", 0.0, 0.0, 0.3737], ["Si", 0.1667, 0.3333, 0.3737], ["Si", 0.3333, 0.6667, 0.3737], ["Si", 0.3333, 0.1667, 0.3737], ["Si", 0.5, 0.5, 0.3737], ["Si", 0.6667, 0.8333, 0.3737], ["Si", 0.5, 1.0, 0.3737], ["Si", 0.6667, 0.3333, 0.3737], ["Si", 0.8333, 0.6667, 0.3737], ["Si", 0.8333, 0.1667, 0.3737], ["C", 0.1667, 0.6667, 0.3601], ["C", 0.3333, 0.0, 0.3601], ["C", 0.1667, 0.1667, 0.3601], ["C", 0.3333, 0.5, 0.3601], ["C", 0.5, 0.8333, 0.3601], ["C", 0.5, 0.3333, 0.3601], ["C", 0.6667, 0.6667, 0.3601], ["C", 0.8333, 0.0, 0.3601], ["C", 0.6667, 0.1667, 0.3601], ["C", 0.8333, 0.5, 0.3601], ["C", 0.0, 0.8333, 0.3601], ["C", 0.0, 0.3333, 0.3601], ["H", 0.1667, 0.6667, 0.337], ["H", 0.3333, 0.0, 0.337], ["H", 0.1667, 0.1667, 0.337], ["H", 0.3333, 0.5, 0.337], ["H", 0.5, 0.8333, 0.337], ["H", 0.5, 0.3333, 0.337], ["H", 0.6667, 0.6667, 0.337], ["H", 0.8333, 0.0, 0.337], ["H", 0.6667, 0.1667, 0.337], ["H", 0.8333, 0.5, 0.337], ["H", 0.0, 0.8333, 0.337], ["H", 0.0, 0.3333, 0.337], ["Si", 0.9978, 0.4958, 0.9993], ["Si", 0.1691, 0.8367, 0.9982], ["Si", 0.9975, 0.9977, 0.9995], ["Si", 0.1691, 0.3343, 0.9982], ["Si", 0.3332, 0.6725, 0.9993], ["Si", 0.339, 0.1695, 0.9985], ["Si", 0.4994, 0.5026, 0.9988], ["Si", 0.6635, 0.8336, 0.0009], ["Si", 0.5087, 0.0052, 0.0005], ["Si", 0.6708, 0.3368, 0.0012], ["Si", 0.8321, 0.6681, 0.9984], ["Si", 0.835, 0.1657, 0.0057], ["C", 0.1638, 0.6667, 0.0127], ["C", 0.3374, 0.0022, 0.0126], ["C", 0.1683, 0.1665, 0.0123], ["C", 0.3331, 0.5027, 0.0127], ["C", 0.4994, 0.8355, 0.0145], ["C", 0.5021, 0.3363, 0.0132], ["C", 0.6662, 0.6672, 0.0133], ["C", 0.8329, 0.9976, 0.0149], ["C", 0.6697, 0.1709, 0.0155], ["C", 0.8357, 0.5034, 0.0136], ["C", 0.0006, 0.8332, 0.0128], ["C", 0.0042, 0.3344, 0.0142], ["Si", 0.1659, 0.6667, 0.0536], ["Si", 0.3336, 0.0001, 0.0536], ["Si", 0.1672, 0.1666, 0.0535], ["Si", 0.3333, 0.5004, 0.0536], ["Si", 0.4993, 0.8333, 0.0545], ["Si", 0.5, 0.3339, 0.0539], ["Si", 0.6664, 0.6663, 0.0539], ["Si", 0.8334, 0.9995, 0.055], ["Si", 0.6671, 0.1672, 0.0554], ["Si", 0.834, 0.5013, 0.0541], ["Si", 0.0002, 0.833, 0.0536], ["Si", 0.001, 0.3337, 0.0547], ["C", 0.1667, 0.5, 0.0677], ["C", 0.3333, 0.8333, 0.0677], ["C", 0.1667, 1.0, 0.0677], ["C", 0.3333, 0.3333, 0.0677], ["C", 0.5, 0.6667, 0.0677], ["C", 0.5, 0.1667, 0.0677], ["C", 0.6667, 0.5, 0.0677], ["C", 0.8333, 0.8333, 0.0677], ["C", 0.6667, 1.0, 0.0677], ["C", 0.8333, 0.3333, 0.0677], ["C", 0.0, 0.6667, 0.0677], ["C", 0.0, 0.1667, 0.0677], ["Si", 0.1667, 0.5, 0.1086], ["Si", 0.3333, 0.8333, 0.1086], ["Si", 0.1667, 1.0, 0.1086], ["Si", 0.3333, 0.3333, 0.1086], ["Si", 0.5, 0.6667, 0.1086], ["Si", 0.5, 0.1667, 0.1086], ["Si", 0.6667, 0.5, 0.1086], ["Si", 0.8333, 0.8333, 0.1086], ["Si", 0.6667, 1.0, 0.1086], ["Si", 0.8333, 0.3333, 0.1086], ["Si", 0.0, 0.6667, 0.1086], ["Si", 0.0, 0.1667, 0.1086], ["C", 0.1667, 0.6667, 0.1222], ["C", 0.3333, 0.0, 0.1222], ["C", 0.1667, 0.1667, 0.1222], ["C", 0.3333, 0.5, 0.1222], ["C", 0.5, 0.8333, 0.1222], ["C", 0.5, 0.3333, 0.1222], ["C", 0.6667, 0.6667, 0.1222], ["C", 0.8333, 0.0, 0.1222], ["C", 0.6667, 0.1667, 0.1222], ["C", 0.8333, 0.5, 0.1222], ["C", 0.0, 0.8333, 0.1222], ["C", 0.0, 0.3333, 0.1222], ["Si", 0.1667, 0.6667, 0.1629], ["Si", 0.3333, 0.0, 0.1629], ["Si", 0.1667, 0.1667, 0.1629], ["Si", 0.3333, 0.5, 0.1629], ["Si", 0.5, 0.8333, 0.1629], ["Si", 0.5, 0.3333, 0.1629], ["Si", 0.6667, 0.6667, 0.1629], ["Si", 0.8333, 0.0, 0.1629], ["Si", 0.6667, 0.1667, 0.1629], ["Si", 0.8333, 0.5, 0.1629], ["Si", 0.0, 0.8333, 0.1629], ["Si", 0.0, 0.3333, 0.1629], ["C", 1.0, 0.5, 0.1763], ["C", 0.1667, 0.8333, 0.1763], ["C", 0.0, 0.0, 0.1763], ["C", 0.1667, 0.3333, 0.1763], ["C", 0.3333, 0.6667, 0.1763], ["C", 0.3333, 0.1667, 0.1763], ["C", 0.5, 0.5, 0.1763], ["C", 0.6667, 0.8333, 0.1763], ["C", 0.5, 1.0, 0.1763], ["C", 0.6667, 0.3333, 0.1763], ["C", 0.8333, 0.6667, 0.1763], ["C", 0.8333, 0.1667, 0.1763], ["Si", 1.0, 0.5, 0.2171], ["Si", 0.1667, 0.8333, 0.2171], ["Si", 0.0, 0.0, 0.2171], ["Si", 0.1667, 0.3333, 0.2171], ["Si", 0.3333, 0.6667, 0.2171], ["Si", 0.3333, 0.1667, 0.2171], ["Si", 0.5, 0.5, 0.2171], ["Si", 0.6667, 0.8333, 0.2171], ["Si", 0.5, 1.0, 0.2171], ["Si", 0.6667, 0.3333, 0.2171], ["Si", 0.8333, 0.6667, 0.2171], ["Si", 0.8333, 0.1667, 0.2171], ["C", 0.1667, 0.6667, 0.2307], ["C", 0.3333, 0.0, 0.2307], ["C", 0.1667, 0.1667, 0.2307], ["C", 0.3333, 0.5, 0.2307], ["C", 0.5, 0.8333, 0.2307], ["C", 0.5, 0.3333, 0.2307], ["C", 0.6667, 0.6667, 0.2307], ["C", 0.8333, 0.0, 0.2307], ["C", 0.6667, 0.1667, 0.2307], ["C", 0.8333, 0.5, 0.2307], ["C", 0.0, 0.8333, 0.2307], ["C", 0.0, 0.3333, 0.2307], ["H", 0.1667, 0.6667, 0.2538], ["H", 0.3333, 0.0, 0.2538], ["H", 0.1667, 0.1667, 0.2538], ["H", 0.3333, 0.5, 0.2538], ["H", 0.5, 0.8333, 0.2538], ["H", 0.5, 0.3333, 0.2538], ["H", 0.6667, 0.6667, 0.2538], ["H", 0.8333, 0.0, 0.2538], ["H", 0.6667, 0.1667, 0.2538], ["H", 0.8333, 0.5, 0.2538], ["H", 0.0, 0.8333, 0.2538], ["H", 0.0, 0.3333, 0.2538], ["La", 0.7306, 0.296, 0.8677], ["O", 0.9811, 0.4679, 0.9645], ["O", 0.6184, 0.6322, 0.6872], ["O", 0.2318, 0.6244, 0.6887], ["O", 0.1011, 0.8811, 0.7897], ["O", 0.6985, 0.6085, 0.7874], ["O", 0.0718, 0.8513, 0.6834], ["Y", 0.8015, 0.3984, 0.7312], ["O", 0.9781, 0.9901, 0.965], ["O", 0.9793, 0.6556, 0.8447], ["La", 0.1559, 0.1436, 0.9328], ["La", 1.0, 0.6493, 0.9318], ["La", 0.9392, 0.6273, 0.795], ["O", 0.4887, 0.9632, 0.6856], ["O", 0.2017, 0.6918, 0.9021], ["O", 0.3854, 0.5847, 0.8488], ["O", 0.7694, 0.8642, 0.8672], ["Y", 0.9073, 0.1017, 0.7238], ["O", 0.5454, 0.8552, 0.8024], ["La", 0.0339, 0.6109, 0.6609], ["O", 0.1824, 0.3536, 0.6251], ["La", 0.4594, 0.7271, 0.6607], ["O", 0.7302, 0.101, 0.8425], ["O", 0.2143, 0.6268, 0.7932], ["O", 0.868, 0.8788, 0.7292], ["La", 0.4828, 0.0799, 0.7268], ["La", 0.1553, 0.9185, 0.8668], ["O", 0.5986, 0.3959, 0.7391], ["La", 0.5835, 0.4209, 0.6564], ["O", 0.4955, 0.5024, 0.9636], ["La", 0.3335, 0.8869, 0.7966], ["La", 0.3594, 0.348, 0.8593], ["O", 0.5451, 0.0293, 0.9662], ["O", 0.3146, 0.669, 0.6253], ["O", 0.9671, 0.8162, 0.9009], ["O", 0.839, 0.0471, 0.6788], ["O", 0.9733, 0.354, 0.8692], ["La", 0.939, 0.1191, 0.867], ["O", 0.8253, 0.6512, 0.629], ["La", 0.3058, 0.9967, 0.6556], ["O", 0.8011, 0.3736, 0.7865], ["O", 0.8606, 0.1737, 0.6256], ["La", 0.5658, 0.3492, 0.7919], ["O", 0.596, 0.3932, 0.846], ["La", 0.8065, 0.219, 0.9426], ["La", 0.6638, 0.6532, 0.7368], ["O", 0.2601, 0.1263, 0.7471], ["O", 0.3477, 0.347, 0.8052], ["O", 0.112, 0.2523, 0.7017], ["Y", 0.0459, 0.1976, 0.6531], ["O", 0.6703, 0.3172, 0.6261], ["O", 0.9561, 0.1405, 0.7726], ["O", 0.1754, 0.8436, 0.963], ["O", 0.5844, 0.5777, 0.9041], ["La", 0.1404, 0.1217, 0.7923], ["O", 0.6611, 0.8426, 0.9666], ["O", 0.4101, 0.5576, 0.7457], ["O", 0.3245, 0.8611, 0.8474], ["O", 0.9852, 0.6151, 0.742], ["O", 0.3022, 0.8539, 0.7434], ["O", 0.3343, 0.6904, 0.9647], ["O", 0.3479, 0.1882, 0.6277], ["La", 0.3675, 0.5764, 0.927], ["O", 0.2553, 0.3481, 0.9014], ["O", 0.6824, 0.3327, 0.9663], ["O", 0.7428, 0.1664, 0.7341], ["O", 0.4262, 0.2102, 0.6895], ["La", 0.767, 0.8336, 0.9273], ["O", 0.1652, 0.3319, 0.9633], ["La", 0.2187, 0.6137, 0.7361], ["La", 0.6966, 0.1515, 0.6593], ["O", 0.991, 0.478, 0.6243], ["O", 0.0101, 0.0062, 0.6281], ["La", 0.1552, 0.5839, 0.8576], ["La", 0.0868, 0.8748, 0.732], ["La", 0.5645, 0.376, 0.9306], ["O", 0.351, 0.1771, 0.9633], ["O", 0.4962, 0.5225, 0.6268], ["La", 0.7639, 0.6417, 0.8684], ["O", 0.6708, 0.8377, 0.6284], ["O", 0.1512, 0.8118, 0.6261], ["O", 0.5013, 0.9985, 0.6273], ["O", 0.3029, 0.0814, 0.9], ["La", 0.3967, 0.9392, 0.9279], ["La", 0.3391, 0.324, 0.7189], ["La", 0.7382, 0.1167, 0.7906], ["O", 0.5175, 0.1121, 0.7803], ["La", 0.8409, 0.8294, 0.662], ["O", 0.7913, 0.4814, 0.9028], ["La", 0.5498, 0.8556, 0.859], ["La", 0.4248, 0.6017, 0.798], ["O", 0.9012, 0.0961, 0.9155], ["O", 0.6251, 0.1717, 0.9099], ["O", 0.1412, 0.1176, 0.8449], ["O", 0.8267, 0.6665, 0.9633], ["O", 0.523, 0.8252, 0.9085], ["O", 0.8028, 0.406, 0.685]]}, "structure_after_r2scan": {"lattice_angstrom": [[9.228, 5.328, 0.0], [-9.228, 5.328, 0.0], [0.0, 0.0, 46.381]], "sites_fractional": [["Si", 0.9988, 0.494, 0.5893], ["Si", 0.1608, 0.8251, 0.5904], ["Si", 0.0019, 0.0003, 0.5919], ["Si", 0.1705, 0.337, 0.5901], ["Si", 0.3285, 0.6648, 0.5896], ["Si", 0.3358, 0.1713, 0.5916], ["Si", 0.4979, 0.5047, 0.591], ["Si", 0.6659, 0.8329, 0.5921], ["Si", 0.4983, 0.9971, 0.5912], ["Si", 0.6676, 0.33, 0.5905], ["Si", 0.8304, 0.6614, 0.5925], ["Si", 0.838, 0.1674, 0.5899], ["C", 0.1633, 0.6634, 0.576], ["C", 0.3308, 0.9987, 0.5786], ["C", 0.1675, 0.1665, 0.5778], ["C", 0.3337, 0.5017, 0.5763], ["C", 0.4996, 0.8322, 0.5776], ["C", 0.5019, 0.3362, 0.578], ["C", 0.6678, 0.6677, 0.5781], ["C", 0.8341, 0.9981, 0.578], ["C", 0.6669, 0.1636, 0.5775], ["C", 0.8324, 0.4981, 0.5774], ["C", 0.9966, 0.8309, 0.5784], ["C", 0.0017, 0.3312, 0.5759], ["Si", 0.166, 0.666, 0.5361], ["Si", 0.3327, 0.9997, 0.5372], ["Si", 0.1666, 0.1663, 0.5369], ["Si", 0.3334, 0.5003, 0.5362], ["Si", 0.5003, 0.8332, 0.5368], ["Si", 0.5003, 0.3341, 0.537], ["Si", 0.6671, 0.667, 0.5371], ["Si", 0.8334, 0.9992, 0.537], ["Si", 0.6667, 0.1659, 0.5367], ["Si", 0.8328, 0.5, 0.5367], ["Si", 0.9988, 0.8327, 0.5371], ["Si", 0.0004, 0.3328, 0.5361], ["C", 0.1667, 0.5, 0.5231], ["C", 0.3333, 0.8333, 0.5231], ["C", 0.1667, 1.0, 0.5231], ["C", 0.3333, 0.3333, 0.5231], ["C", 0.5, 0.6667, 0.5231], ["C", 0.5, 0.1667, 0.5231], ["C", 0.6667, 0.5, 0.5231], ["C", 0.8333, 0.8333, 0.5231], ["C", 0.6667, 1.0, 0.5231], ["C", 0.8333, 0.3333, 0.5231], ["C", 0.0, 0.6667, 0.5231], ["C", 0.0, 0.1667, 0.5231], ["Si", 0.1667, 0.5, 0.4823], ["Si", 0.3333, 0.8333, 0.4823], ["Si", 0.1667, 1.0, 0.4823], ["Si", 0.3333, 0.3333, 0.4823], ["Si", 0.5, 0.6667, 0.4823], ["Si", 0.5, 0.1667, 0.4823], ["Si", 0.6667, 0.5, 0.4823], ["Si", 0.8333, 0.8333, 0.4823], ["Si", 0.6667, 1.0, 0.4823], ["Si", 0.8333, 0.3333, 0.4823], ["Si", 0.0, 0.6667, 0.4823], ["Si", 0.0, 0.1667, 0.4823], ["C", 0.1667, 0.6667, 0.4687], ["C", 0.3333, 0.0, 0.4687], ["C", 0.1667, 0.1667, 0.4687], ["C", 0.3333, 0.5, 0.4687], ["C", 0.5, 0.8333, 0.4687], ["C", 0.5, 0.3333, 0.4687], ["C", 0.6667, 0.6667, 0.4687], ["C", 0.8333, 0.0, 0.4687], ["C", 0.6667, 0.1667, 0.4687], ["C", 0.8333, 0.5, 0.4687], ["C", 0.0, 0.8333, 0.4687], ["C", 0.0, 0.3333, 0.4687], ["Si", 0.1667, 0.6667, 0.428], ["Si", 0.3333, 0.0, 0.428], ["Si", 0.1667, 0.1667, 0.428], ["Si", 0.3333, 0.5, 0.428], ["Si", 0.5, 0.8333, 0.428], ["Si", 0.5, 0.3333, 0.428], ["Si", 0.6667, 0.6667, 0.428], ["Si", 0.8333, 0.0, 0.428], ["Si", 0.6667, 0.1667, 0.428], ["Si", 0.8333, 0.5, 0.428], ["Si", 0.0, 0.8333, 0.428], ["Si", 0.0, 0.3333, 0.428], ["C", 1.0, 0.5, 0.4145], ["C", 0.1667, 0.8333, 0.4145], ["C", 0.0, 0.0, 0.4145], ["C", 0.1667, 0.3333, 0.4145], ["C", 0.3333, 0.6667, 0.4145], ["C", 0.3333, 0.1667, 0.4145], ["C", 0.5, 0.5, 0.4145], ["C", 0.6667, 0.8333, 0.4145], ["C", 0.5, 1.0, 0.4145], ["C", 0.6667, 0.3333, 0.4145], ["C", 0.8333, 0.6667, 0.4145], ["C", 0.8333, 0.1667, 0.4145], ["Si", 1.0, 0.5, 0.3737], ["Si", 0.1667, 0.8333, 0.3737], ["Si", 0.0, 0.0, 0.3737], ["Si", 0.1667, 0.3333, 0.3737], ["Si", 0.3333, 0.6667, 0.3737], ["Si", 0.3333, 0.1667, 0.3737], ["Si", 0.5, 0.5, 0.3737], ["Si", 0.6667, 0.8333, 0.3737], ["Si", 0.5, 1.0, 0.3737], ["Si", 0.6667, 0.3333, 0.3737], ["Si", 0.8333, 0.6667, 0.3737], ["Si", 0.8333, 0.1667, 0.3737], ["C", 0.1667, 0.6667, 0.3601], ["C", 0.3333, 0.0, 0.3601], ["C", 0.1667, 0.1667, 0.3601], ["C", 0.3333, 0.5, 0.3601], ["C", 0.5, 0.8333, 0.3601], ["C", 0.5, 0.3333, 0.3601], ["C", 0.6667, 0.6667, 0.3601], ["C", 0.8333, 0.0, 0.3601], ["C", 0.6667, 0.1667, 0.3601], ["C", 0.8333, 0.5, 0.3601], ["C", 0.0, 0.8333, 0.3601], ["C", 0.0, 0.3333, 0.3601], ["H", 0.1667, 0.6667, 0.337], ["H", 0.3333, 0.0, 0.337], ["H", 0.1667, 0.1667, 0.337], ["H", 0.3333, 0.5, 0.337], ["H", 0.5, 0.8333, 0.337], ["H", 0.5, 0.3333, 0.337], ["H", 0.6667, 0.6667, 0.337], ["H", 0.8333, 0.0, 0.337], ["H", 0.6667, 0.1667, 0.337], ["H", 0.8333, 0.5, 0.337], ["H", 0.0, 0.8333, 0.337], ["H", 0.0, 0.3333, 0.337], ["Si", 0.9982, 0.4965, 0.9994], ["Si", 0.1652, 0.8321, 0.9981], ["Si", 0.998, 0.9975, 0.0], ["Si", 0.1698, 0.333, 0.9981], ["Si", 0.3324, 0.6702, 0.9991], ["Si", 0.3346, 0.1671, 0.9983], ["Si", 0.4996, 0.5027, 0.9975], ["Si", 0.6646, 0.8404, 0.0003], ["Si", 0.4997, 0.0001, 0.0013], ["Si", 0.6709, 0.3379, 0.0], ["Si", 0.831, 0.6694, 0.9985], ["Si", 0.8371, 0.1674, 0.0115], ["C", 0.1643, 0.6655, 0.0128], ["C", 0.3324, 0.0002, 0.0128], ["C", 0.1671, 0.1662, 0.0126], ["C", 0.3333, 0.5016, 0.0121], ["C", 0.4978, 0.8341, 0.0143], ["C", 0.5014, 0.3354, 0.0122], ["C", 0.665, 0.6703, 0.0122], ["C", 0.8342, 0.9993, 0.0154], ["C", 0.6685, 0.1689, 0.0145], ["C", 0.8346, 0.5034, 0.0132], ["C", 0.9997, 0.8327, 0.013], ["C", 0.0047, 0.3347, 0.0141], ["Si", 0.1659, 0.6668, 0.0536], ["Si", 0.332, 0.9992, 0.0537], ["Si", 0.1676, 0.1666, 0.0535], ["Si", 0.3337, 0.5001, 0.0533], ["Si", 0.4985, 0.8322, 0.0544], ["Si", 0.5001, 0.3344, 0.0534], ["Si", 0.6655, 0.6667, 0.0534], ["Si", 0.8336, 0.9986, 0.0559], ["Si", 0.6659, 0.167, 0.0557], ["Si", 0.8337, 0.5019, 0.0538], ["Si", 0.0005, 0.8328, 0.0537], ["Si", 0.0024, 0.3347, 0.0554], ["C", 0.1667, 0.5, 0.0677], ["C", 0.3333, 0.8333, 0.0677], ["C", 0.1667, 1.0, 0.0677], ["C", 0.3333, 0.3333, 0.0677], ["C", 0.5, 0.6667, 0.0677], ["C", 0.5, 0.1667, 0.0677], ["C", 0.6667, 0.5, 0.0677], ["C", 0.8333, 0.8333, 0.0677], ["C", 0.6667, 1.0, 0.0677], ["C", 0.8333, 0.3333, 0.0677], ["C", 0.0, 0.6667, 0.0677], ["C", 0.0, 0.1667, 0.0677], ["Si", 0.1667, 0.5, 0.1086], ["Si", 0.3333, 0.8333, 0.1086], ["Si", 0.1667, 1.0, 0.1086], ["Si", 0.3333, 0.3333, 0.1086], ["Si", 0.5, 0.6667, 0.1086], ["Si", 0.5, 0.1667, 0.1086], ["Si", 0.6667, 0.5, 0.1086], ["Si", 0.8333, 0.8333, 0.1086], ["Si", 0.6667, 1.0, 0.1086], ["Si", 0.8333, 0.3333, 0.1086], ["Si", 0.0, 0.6667, 0.1086], ["Si", 0.0, 0.1667, 0.1086], ["C", 0.1667, 0.6667, 0.1222], ["C", 0.3333, 0.0, 0.1222], ["C", 0.1667, 0.1667, 0.1222], ["C", 0.3333, 0.5, 0.1222], ["C", 0.5, 0.8333, 0.1222], ["C", 0.5, 0.3333, 0.1222], ["C", 0.6667, 0.6667, 0.1222], ["C", 0.8333, 0.0, 0.1222], ["C", 0.6667, 0.1667, 0.1222], ["C", 0.8333, 0.5, 0.1222], ["C", 0.0, 0.8333, 0.1222], ["C", 0.0, 0.3333, 0.1222], ["Si", 0.1667, 0.6667, 0.1629], ["Si", 0.3333, 0.0, 0.1629], ["Si", 0.1667, 0.1667, 0.1629], ["Si", 0.3333, 0.5, 0.1629], ["Si", 0.5, 0.8333, 0.1629], ["Si", 0.5, 0.3333, 0.1629], ["Si", 0.6667, 0.6667, 0.1629], ["Si", 0.8333, 0.0, 0.1629], ["Si", 0.6667, 0.1667, 0.1629], ["Si", 0.8333, 0.5, 0.1629], ["Si", 0.0, 0.8333, 0.1629], ["Si", 0.0, 0.3333, 0.1629], ["C", 1.0, 0.5, 0.1763], ["C", 0.1667, 0.8333, 0.1763], ["C", 0.0, 0.0, 0.1763], ["C", 0.1667, 0.3333, 0.1763], ["C", 0.3333, 0.6667, 0.1763], ["C", 0.3333, 0.1667, 0.1763], ["C", 0.5, 0.5, 0.1763], ["C", 0.6667, 0.8333, 0.1763], ["C", 0.5, 1.0, 0.1763], ["C", 0.6667, 0.3333, 0.1763], ["C", 0.8333, 0.6667, 0.1763], ["C", 0.8333, 0.1667, 0.1763], ["Si", 1.0, 0.5, 0.2171], ["Si", 0.1667, 0.8333, 0.2171], ["Si", 0.0, 0.0, 0.2171], ["Si", 0.1667, 0.3333, 0.2171], ["Si", 0.3333, 0.6667, 0.2171], ["Si", 0.3333, 0.1667, 0.2171], ["Si", 0.5, 0.5, 0.2171], ["Si", 0.6667, 0.8333, 0.2171], ["Si", 0.5, 1.0, 0.2171], ["Si", 0.6667, 0.3333, 0.2171], ["Si", 0.8333, 0.6667, 0.2171], ["Si", 0.8333, 0.1667, 0.2171], ["C", 0.1667, 0.6667, 0.2307], ["C", 0.3333, 0.0, 0.2307], ["C", 0.1667, 0.1667, 0.2307], ["C", 0.3333, 0.5, 0.2307], ["C", 0.5, 0.8333, 0.2307], ["C", 0.5, 0.3333, 0.2307], ["C", 0.6667, 0.6667, 0.2307], ["C", 0.8333, 0.0, 0.2307], ["C", 0.6667, 0.1667, 0.2307], ["C", 0.8333, 0.5, 0.2307], ["C", 0.0, 0.8333, 0.2307], ["C", 0.0, 0.3333, 0.2307], ["H", 0.1667, 0.6667, 0.2538], ["H", 0.3333, 0.0, 0.2538], ["H", 0.1667, 0.1667, 0.2538], ["H", 0.3333, 0.5, 0.2538], ["H", 0.5, 0.8333, 0.2538], ["H", 0.5, 0.3333, 0.2538], ["H", 0.6667, 0.6667, 0.2538], ["H", 0.8333, 0.0, 0.2538], ["H", 0.6667, 0.1667, 0.2538], ["H", 0.8333, 0.5, 0.2538], ["H", 0.0, 0.8333, 0.2538], ["H", 0.0, 0.3333, 0.2538], ["La", 0.702, 0.2647, 0.8675], ["O", 0.9861, 0.466, 0.9651], ["O", 0.6025, 0.6202, 0.6872], ["O", 0.216, 0.6179, 0.6875], ["O", 0.0816, 0.8617, 0.7882], ["O", 0.6929, 0.5918, 0.786], ["O", 0.0588, 0.8419, 0.6831], ["Y", 0.7809, 0.3816, 0.7314], ["O", 0.9736, 0.9883, 0.9656], ["O", 0.9669, 0.6505, 0.8458], ["La", 0.1362, 0.1323, 0.932], ["La", 0.9729, 0.6214, 0.9325], ["La", 0.9275, 0.6057, 0.7954], ["O", 0.4731, 0.9533, 0.6853], ["O", 0.1808, 0.6696, 0.9042], ["O", 0.3592, 0.5667, 0.8485], ["O", 0.7474, 0.8362, 0.8686], ["Y", 0.8887, 0.0875, 0.7234], ["O", 0.5174, 0.8295, 0.8017], ["La", 0.0125, 0.6025, 0.6602], ["O", 0.1788, 0.3442, 0.6249], ["La", 0.4509, 0.7241, 0.6603], ["O", 0.7026, 0.0701, 0.8425], ["O", 0.1845, 0.6075, 0.7941], ["O", 0.8484, 0.8631, 0.7262], ["La", 0.4627, 0.0642, 0.7265], ["La", 0.1415, 0.9059, 0.8685], ["O", 0.5795, 0.3814, 0.7385], ["La", 0.5672, 0.4092, 0.6561], ["O", 0.4978, 0.5025, 0.962], ["La", 0.3141, 0.8686, 0.7972], ["La", 0.3395, 0.3261, 0.8616], ["O", 0.5208, 0.0198, 0.9667], ["O", 0.315, 0.6655, 0.6244], ["O", 0.9619, 0.812, 0.9037], ["O", 0.825, 0.039, 0.6782], ["O", 0.9409, 0.3314, 0.8615], ["La", 0.9186, 0.1006, 0.8676], ["O", 0.8246, 0.6511, 0.6287], ["La", 0.2922, 0.9892, 0.6549], ["O", 0.7813, 0.3533, 0.7849], ["O", 0.8531, 0.1721, 0.6253], ["La", 0.5485, 0.3372, 0.7915], ["O", 0.5855, 0.3767, 0.8441], ["La", 0.76, 0.1563, 0.9461], ["La", 0.6452, 0.6413, 0.7371], ["O", 0.2347, 0.1094, 0.7467], ["O", 0.3244, 0.3246, 0.8062], ["O", 0.0922, 0.2482, 0.7024], ["Y", 0.034, 0.1971, 0.6529], ["O", 0.6678, 0.3184, 0.626], ["O", 0.9304, 0.1137, 0.7725], ["O", 0.1658, 0.8282, 0.9628], ["O", 0.5235, 0.5071, 0.899], ["La", 0.1172, 0.0998, 0.7925], ["O", 0.6773, 0.883, 0.9664], ["O", 0.3887, 0.541, 0.7458], ["O", 0.3085, 0.8482, 0.849], ["O", 0.9654, 0.5977, 0.7411], ["O", 0.2856, 0.838, 0.7435], ["O", 0.3379, 0.6872, 0.9642], ["O", 0.3473, 0.1847, 0.6272], ["La", 0.3363, 0.5386, 0.9272], ["O", 0.1872, 0.3234, 0.8973], ["O", 0.6831, 0.328, 0.9652], ["O", 0.7224, 0.1492, 0.7339], ["O", 0.4068, 0.1976, 0.6895], ["La", 0.7508, 0.8093, 0.9284], ["O", 0.1676, 0.3292, 0.9629], ["La", 0.1999, 0.5995, 0.7338], ["La", 0.6852, 0.1441, 0.6588], ["O", 0.9934, 0.477, 0.624], ["O", 0.0058, 0.0058, 0.6283], ["La", 0.1321, 0.5607, 0.8592], ["La", 0.0669, 0.8582, 0.7322], ["La", 0.5361, 0.333, 0.9297], ["O", 0.3364, 0.1697, 0.963], ["O", 0.4942, 0.5186, 0.6262], ["La", 0.7412, 0.6133, 0.8679], ["O", 0.6645, 0.8335, 0.6279], ["O", 0.1459, 0.8049, 0.6256], ["O", 0.495, 0.9948, 0.6269], ["O", 0.3063, 0.1175, 0.8968], ["La", 0.3719, 0.8915, 0.9299], ["La", 0.3185, 0.3091, 0.7189], ["La", 0.7167, 0.0987, 0.7905], ["O", 0.4953, 0.0953, 0.781], ["La", 0.8305, 0.8241, 0.6618], ["O", 0.7699, 0.4617, 0.9015], ["La", 0.5286, 0.8288, 0.8592], ["La", 0.3874, 0.5749, 0.7982], ["O", 0.8738, 0.0662, 0.9161], ["O", 0.6091, 0.1379, 0.911], ["O", 0.1123, 0.0878, 0.8446], ["O", 0.8232, 0.6698, 0.9633], ["O", 0.503, 0.7887, 0.91], ["O", 0.7866, 0.3903, 0.6851]]}, "definitions": "The barrier for holes is the channel's valence edge less the insulator's, and that for electrons is the insulator's conduction edge less the channel's. By our own rule, the glass's valence edge passes over one filled level for every 20 anions, which in oxides usually puts it 0.2 to 0.7 eV under the highest, and with nitrogen can put it further. Its conduction edge passes over up to as many empty levels that are spread over fewer than ten atoms.", "notes_on_the_results": {"caveats": ["Half or more of this design's stacks partly crystallised, so its mean barriers aren't those of a wholly amorphous insulator."]}, "run_times": ["r²SCAN and HSE06 on the channel's crystal (8 atoms): 8 s on 16 vCPUs (Intel Xeon).", "melt, quench and vibrations of the glass with PET-MAD, 6 runs (95 atoms): 1,788 to 1,852 s each on 4 vCPUs (AMD EPYC).", "r²SCAN relaxation of the glass in the DFT code, 6 runs (95 atoms): 297 to 774 s each on 16 vCPUs (AMD EPYC, Intel Xeon).", "levels of the glass in the DFT code, once with HSE06 and twice with dielectric-dependent PBE0, 6 runs (95 atoms): 332 to 578 s each on 16 vCPUs (AMD EPYC, Intel Xeon).", "melt and quench of the insulator on the channel with PET-MAD, 10 runs (265 atoms): 1,187 to 1,265 s each on 16 vCPUs (AMD EPYC).", "r²SCAN relaxation of the stack in the DFT code, 10 runs (361 atoms): 265 to 736 s each on 16 vCPUs (AMD EPYC, Intel Xeon)."]}